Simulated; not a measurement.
{"formula": "NbV3O10", "space_group": "P-4m2", "property": "effective masses", "method": {"name": "r²SCAN+rVV10 without spin–orbit coupling or phonons, as the bare bands' conductivity masses, averaged over each edge's carriers at 300 K", "program": "The DFT code and BoltzTraP2 26.3.1"}, "notes": ["A carrier's mass is the harmonic mean over directions.", "The distance to the next band is the least at one k-point, among the states within 0.1 eV of the edge.", "Values are capped at 50 mₑ. A heavier mass is only rough, and the interpolation's noise can make it far too light.", "The remaining notes are on the crystal's structure and ground state.", "The gap in r²SCAN+rVV10 is typically 20 to 30% too narrow, by our tests."], "caution": "Some of these results are doubtful; see the notes after them.", "structure": {"cell": {"a": 6.606, "c": 4.111}, "sites": [["Nb", "1a", 0, 0, 0], ["V", "1b", 0.5, 0.5, 0], ["V", "2g", 0, 0.5, 0.1527], ["O", "2g", 0, 0.5, 0.7663], ["O", "4j", 0.2278, 0, 0.7417], ["O", "4k", 0.2836, 0.5, 0.2299]], "relaxed_in": "r²SCAN+rVV10", "starting_structure": "a calculated one from the Materials Project"}, "values": {"electron_mass_mₑ": 1.6, "electron_masses_by_direction_mₑ": {"in the ab plane": 1.1, "along c": "over 50"}, "electron_density_of_states_mass_mₑ": 4.2, "effective_density_of_conduction_states_at_300_K_per_cm3": 2.1e+20, "conduction_bottom_at": "Γ", "distance_to_the_next_conduction_band_eV": 0.74, "hole_mass_mₑ": 2.4, "hole_masses_by_direction_mₑ": {"in the ab plane": 2.2, "along c": 3.2}, "hole_density_of_states_mass_mₑ": 2.4, "effective_density_of_valence_states_at_300_K_per_cm3": 9.3e+19, "valence_top_at": "Γ", "distance_to_the_next_valence_band_eV": 0.69}, "ground_state": {"method": "r²SCAN+rVV10", "program": "dft", "energy_above_hull_meV_per_atom": 94, "magnetic_order": "none"}, "notes_on_the_results": {"notes": ["Electrons, whose edge lies at Γ: 1.08 mₑ in the ab plane and 290 along c, with a harmonic mean of 1.61. Their density-of-states mass, with all bands and valleys, is 4.18 mₑ. At the edge's own wavevector, the next band lies 1.08 eV higher. Among the states within 0.1 eV of the edge, that vertical distance falls to about 0.74 eV.", "The gap of these bands, 1.51 eV, is well under HSE06's with spin–orbit coupling, 2.61, so their edges may be other states than the real ones, or have other shapes."], "on_the_method": {"known_error": "These bands' gap is far from HSE06's, which our tests don't cover, and a light band's mass can then be off by a factor of two or more."}}, "run_times": {"this_property": ["r²SCAN+rVV10 single point with band energies (14 atoms, 48 k-points, bands at 42 k-points): 13 s on 4 vCPUs (AMD EPYC).", "r²SCAN+rVV10 single point with band energies, 4 runs (14 atoms, 48 k-points): from 9 s (bands at 169 k-points) to 11 s (bands at 320 k-points) on 16 vCPUs, summing to 42 s.", "BoltzTraP2, band interpolation and Boltzmann transport (14 atoms, 4 bands, 369 irreducible k-points): 5 s on 4 vCPUs (Intel Xeon).", "Together these used 12 vCPU-minutes."]}}